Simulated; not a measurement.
{"formula": "La12Ni6Si", "space_group": "Im-3", "property": "electron–phonon coupling and superconductivity", "method": {"name": "Harmonic phonons and their coupling to the electrons by linear response in r²SCAN, without spin–orbit coupling, and then the isotropic Eliashberg equations, with an assumed μ* of 0.13, the conventional value (arXiv:cond-mat/9604124), which we take at the phonons' root mean square energy", "program": "dft", "known_error": "In our tests on 39 superconductors it gave 0.3 to 5.5 times the measured transition temperature, and typically 1.3 times, on 20 its λ was typically 1.5 times the value inferred from experiment, and a few metals that hardly superconduct, or don't, got transitions of up to 12 K."}, "notes": ["The mesh of phonons stands for a supercell 18 Å wide. The electrons' smearing of 0.4 eV, with which the phonons were calculated, can hide a weak charge-density wave. For the sums over the Fermi surface, the phonons and their coupling were interpolated onto a much denser mesh.", "In our test, V and two compounds of Ni got three to five times their measured transitions, and other crystals that are rich in V, Cr or Ni may too.", "Our own script gets the gap at 0 K, which is Δ and not 2Δ, from the isotropic transition by Mitrović's fit, the coherence length from that gap, and the penetration depth from λ and the plasma energy, as means over directions for a crystal without defects."], "caution": "Some of these results are doubtful; see the notes after them.", "values": {"electron_phonon_coupling_lambda": 1.46, "lambda_by_the_element_that_moves": {"La": 1.04, "Ni": 0.39, "Si": 0.03}, "three_lowest_branches_share_of_lambda_percent": 20, "most_strongly_coupled_share_of_the_zone_that_gives_half_of_lambda_percent": 46, "superconducting_temperature_K": 6.6, "superconducting_temperature_at_other_mu_star_K": {"0.10": 7.6, "0.16": 5.8}, "superconducting_temperature_anisotropic_K": 6.6, "superconducting_temperature_by_mcmillans_formula_K": 6.3, "superconducting_temperature_by_allen_and_dynes_formula_K": 7.1, "superconducting_gap_meV": 1.2, "gap_spread_percent": 27, "london_penetration_depth_nm": 160, "coherence_length_nm": 14, "sommerfeld_coefficient_with_phonon_enhancement_mJ_per_K2_per_mol_of_formula_units": 110, "states_of_both_spins_at_fermi_level_per_eV_per_atom": 0.99, "plasma_energy_eV": 2.0, "root_mean_square_fermi_speed_1e6_m_per_s": 0.2, "coupling_weighted_logarithmic_mean_phonon_energy_meV": 5.4, "coupling_weighted_root_mean_square_phonon_energy_meV": 7.3, "lambda_times_mean_square_phonon_energy_meV2": 79, "phonon_energy_below_which_half_of_lambda_lies_meV": 5.0, "highest_phonon_energy_meV": 20}, "structure": {"cell": {"a": 10.133}, "sites": [["La", "24g", 0, 0.1785, 0.3086], ["Ni", "12e", 0.1271, 0, 0.5], ["Si", "2a", 0, 0, 0]], "relaxed_in": "r²SCAN", "starting_structure": "a calculated one from the Alexandria database"}, "ground_state": {"method": "r²SCAN", "program": "dft", "energy_above_hull_meV_per_atom": 36, "magnetic_order": "none"}, "notes_on_the_results": {"notes": ["The anisotropic transition temperature is from equations that let the gap vary over the Fermi surface, and follow the density of states away from the Fermi level. At a quarter of that temperature, the middle 90% of the states at the Fermi level have gaps of 1.04 to 1.37 meV, a spread of 27% of their mean.", "With an eighth of the points on the mesh for the Fermi surface, λ comes out within 1%, and the transition within 0.1 K. The density of states on the mesh for the Fermi surface is 7% below the converged one, so λ is probably about as much too low. The figure that is given for the states at the Fermi level is the converged one, and not the mesh's. There were 2 runs, in which the phonons' mesh, the k-points and the Fermi surface's mesh stood for supercells of the following widths. At 18, 35 and 88 Å, the Fermi surface wasn't well resolved, and λ was 1.46. The run at 18, 35 and 123 Å gave this result. The phonons' own mesh wasn't refined.", "Its λ is over 1.3, and one so large is often overstated. In our test, three compounds with one got about two to four times the λ that measurements give. Spin fluctuations are left out, and if they are strong here they would lower the transition, or remove it."]}, "run_times": {"this_property": ["r²SCAN single point (19 atoms, 3×3×3 k-mesh): 21 s on 4 vCPUs (Intel Xeon).", "r²SCAN single point (19 atoms, 6×6×6 k-mesh): 15 s on 16 vCPUs (Intel Xeon).", "r²SCAN relaxation (19 atoms, 5×5×5 k-mesh, 2 steps): 13 s on 16 vCPUs (Intel Xeon).", "r²SCAN DFPT electron–phonon coupling with its ground state, Boltzmann resistivity and Eliashberg equations, 2 runs (19 atoms, 4×4×4 k-mesh, 2×2×2 q-mesh): 41 min (10×10×10 fine k- and q-mesh) and 50 min (14×14×14 fine k- and q-mesh) on 60 vCPUs (Intel Xeon).", "Together these used 90 vCPU-hours."]}}